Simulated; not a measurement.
{"film": "amorphous In–Zn oxide (In:Zn = 5:1)", "defect": "an oxygen vacancy", "method": "Plane-wave PAW DFT in VASP 6.6.1, with the potentials In_d, Ga_d_GW, Zn, O and H, at 450 eV, in a periodic amorphous cell of about 72 metal atoms, made self-consistent at the one k-point (¼, ¼, ¼). Each run begins with a rough one in PBEsol, which in a charged cell gives a BRMIX warning, as it starts from neutral atoms. Every run is a single point at a structure that r²SCAN relaxed in our DFT code, in a cell that a learned potential had quenched. A defect's structure is a minimum from a search about one site. It needn't be the lowest there, nor its charge the stable one. The cell has one defect for about 100 O, and a uniform background cancels any charge. Its O are matched to the perfect film's by the least movement, which also names any vacant site, and a distance from the defect is from the nearest of that site and its H. r²SCAN and LAK are meta-GGAs, and HSE06 is a screened hybrid. A quadrupole coupling, as NMR sees it, is C_Q = eQV_zz/h, where V_zz is the largest principal value in size of the electric field gradient at the nucleus, with the atoms at rest and no spin. η is that tensor's asymmetry, from 0 to 1, and near 1 the sign of C_Q means little. Q is 2.85783 for ²H, −25.58 for ¹⁷O, 772 for ¹¹⁵In, 107 for ⁷¹Ga and 122 for ⁶⁷Zn, in mb (Pyykkö, Mol. Phys. 116, 1328, 2018), the last good to 8%. The cores are frozen, so their polarisation is left out. The atoms described are any H, any hydroxyl's O, the nearest metal to any H on metal and, where electrons are trapped, the nearby metal or pair of metals whose spheres gain most s electrons in r²SCAN. Beside an H, those must also match the metals that hold the electrons in our DFT code. If that leaves no O or no metal, the most changed one is added, which is that within 4 Å whose 1s level the defect moves most, up or down. In, Ga and Zn count as bonded to O within 2.65, 2.35 and 2.5 Å, and to H within 2.45, 2.2 and 2.25, and H to O within 1.3.", "film's_making": "The film is modelled by 7 cubic, periodic and stoichiometric cells of 174 atoms, with no surface and no hydrogen of their own. A learned potential cooled each from a melt, at 30 K/ps from 1,900 to 700 K, at no pressure. Most compositions were cooled more slowly, but those like this one then tend to crystallise. 1 more of this film's cells was dropped for beginning to crystallise. r²SCAN relaxed the cells to zero pressure, though a cube keeps a shear stress of about 1 GPa, and aged them: it put a vacancy (neutral, and +2) or a proton at each O, or a hydride beside each metal atom, relaxed, undid that and relaxed again, and kept any form that was over 0.04 eV lower with no O–O or metal–metal bond. A wider search can still find lower ones. A sputtered or ALD film isn't made so, and its structure may differ.", "known_errors": "Against PySCF's r²SCAN with all electrons in 11 small molecules, the gradients at In, Ga and Zn were on average 10 to 12% too small with the usual potentials, and 2 to 4% with semicore ones, which free the next s and p shells. With either they were about 4% too small at O, and 3% too large at H. In four cells of amorphous InGaZnO₄, semicore potentials raised In's by 10%, Ga's by 9% and Zn's by 4%. No value here is corrected for that. In five defects' cells with the usual potentials, a cutoff of 600 eV or four k-points moved an element's in r²SCAN by under 1% on average. No larger cell was tried, and no second code has repeated a film.", "lab_check": "Against seven measured couplings of Zn, Ga and O in crystalline oxides and hydroxides, r²SCAN's median miss was 20%, which misses our bar of 15%, LAK's 20% and HSE06's 18%. r²SCAN's were 20 to 26% too small at three Ga, 43% at the one Zn, and up to 17% too large at three O. With semicore potentials, which we tried afterwards, its median miss was 18%. We found none at In or H, or in a film.", "series": "Quadrupole couplings: oxygen vacancies in amorphous In–Zn oxide (In:Zn = 5:1)", "cell": {"name": "cell 6, site 133", "atoms_with_no_defect": "In60 Zn12 O102", "side_Å": 13.24, "film's_density_g/cm³": 6.63}, "charge": "+2", "metals_about_the_vacant_site_in_the_perfect_film": "In4", "atoms_within_4_Å_of_the_defect_or_described_below,_by_their_numbers_in_this_cell,_xyz_in_Å": "the vacant site: 0.00 0.00 0.00; In 30: 0.46 -2.02 -0.35; O 129: -1.55 -1.41 -0.24; O 156: 1.48 1.75 -0.66; In 12: -2.27 0.33 0.79; O 171: 1.17 -0.96 -2.12; O 116: -1.24 1.97 1.22; In 13: 0.35 1.13 -2.35; O 124: 2.40 -1.38 0.27; In 47: 0.63 2.90 1.02; In 16: 2.56 0.19 1.82; O 75: -0.23 -2.88 1.59; O 96: 1.17 -0.82 3.04; O 92: -1.16 -0.18 -3.16; O 127: -3.19 0.69 -1.11; O 73: 1.48 1.87 2.69; O 87: -2.44 -1.23 2.35; In 25: -2.71 -1.33 -2.00; In 31: -0.70 -1.71 3.35; In 7: 3.32 -1.31 -1.67; O 123: -1.05 2.64 -2.73", "nuclei": [{"nucleus": "¹⁷O of atom 129", "is": "the most changed O within 4 Å", "neighbours_(and_how_many_O_each_metal_has)": "In at 2.10 Å (5 O), In at 2.11 Å (6 O), In at 2.14 Å (5 O), In at 2.34 Å (6 O)", "from_the_defect_Å": 2.11, "in_the_perfect_film": "In at 2.08 Å (6 O), In at 2.09 Å (5 O), In at 2.12 Å (6 O), In at 2.53 Å (7 O)", "moved_from_there_Å": 0.8, "in_the_perfect_film_in_r²SCAN": {"C_Q_MHz": 3.2, "η": 0.1}, "C_Q_MHz": {"r²SCAN": 2.67, "LAK": 2.6, "HSE06": 2.7}, "η": {"r²SCAN": 0.89, "LAK": 0.89, "HSE06": 0.92}}, {"nucleus": "¹¹⁵In of atom 30", "is": "the most changed metal within 4 Å", "neighbours": "O at 2.09, 2.10, 2.14, 2.18 and 2.24 Å; nearest metal In at 3.17 Å", "from_the_defect_Å": 2.1, "in_the_perfect_film": "O at 2.10, 2.15, 2.25, 2.31, 2.38, 2.39 and 2.53 Å; nearest metal In at 3.21 Å", "moved_from_there_Å": 0.35, "in_the_perfect_film_in_r²SCAN": {"C_Q_MHz": -272, "η": 0.3}, "C_Q_MHz": {"r²SCAN": 163, "LAK": 161, "HSE06": 172}, "η": {"r²SCAN": 0.5, "LAK": 0.51, "HSE06": 0.5}}], "other_atoms_within_4_Å": {"columns": "the atom (and its neighbours), its distance from the defect in Å, C_Q in MHz in the perfect film in r²SCAN, the same here in r²SCAN, LAK and HSE06, and η here in r²SCAN", "rows": ["O 156 (In3, was In4) 2.38 3.64 5.63 5.27 5.92 0.13", "In 12 (5 O) 2.42 327 -166 -165 -178 0.27", "O 171 (In4) 2.61 2.08 -1.06 -1.06 -1.02 0.54", "O 116 (In3) 2.62 3.66 5.19 4.69 5.51 0.60", "In 13 (5 O, was 6 O) 2.63 180 172 169 179 0.55", "O 124 (In4) 2.78 -2.09 3.19 2.99 3.35 0.56", "In 47 (6 O) 3.13 243 212 211 220 0.56", "In 16 (5 O, was 6 O) 3.15 235 340 337 358 0.63", "O 75 (In4) 3.30 -2.17 -2.47 -2.29 -2.68 0.86", "O 96 (In3Zn) 3.35 -1.61 -1.85 -1.62 -2.07 0.54", "O 92 (In4) 3.37 -2.08 -2.12 -1.98 -2.23 0.25", "O 127 (In4) 3.45 -2.15 -2.97 -2.82 -3.11 0.72", "O 73 (In3Zn) 3.60 3.03 2.18 2.05 2.23 0.67", "O 87 (In4) 3.61 -3.34 -2.84 -2.63 -3.01 0.87", "In 25 (6 O) 3.62 -291 -231 -229 -242 0.40", "In 31 (5 O) 3.83 211 -203 -199 -216 0.93", "In 7 (5 O) 3.94 -125 -197 -195 -209 0.55", "O 123 (In4, was In3) 3.94 3.77 -2.28 -2.10 -2.45 0.66"]}, "run_times": ["r²SCAN ground state, with core levels and field gradients, in VASP, 2 runs (173 to 174 atoms): 717 to 718 s each on 16 vCPUs (AMD EPYC).", "LAK ground state, with core levels and field gradients, in VASP (173 atoms): 876 s on 16 vCPUs (Intel Xeon).", "HSE06 ground state, with core levels and field gradients, in VASP (173 atoms): 1,993 s on 16 vCPUs (AMD EPYC)."]}